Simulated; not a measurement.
{"material": "amorphous Y₅₂La₄₈ oxide", "family": "amorphous high-κ oxides", "design": {"base": "Y", "second": "La", "second_percent": 48, "third": null, "third_percent": 0, "fourth": null, "fourth_percent": 0, "nitrogen": 0}, "nominal_atomic_percent": {"La": 19.2, "O": 60.0, "Y": 20.8}, "method": "One cell of this glass, which learned potentials quenched from the melt and DFT then relaxed. One cell's values scatter about the glass's. Springs kept the hot anions from pairing. So fast a quench leaves more disorder than a real glass has, and the composition may really crystallise or unmix. VASP then calculated the cells in r²SCAN+rVV10 at one k-point, without spin. A cell counts as relaxed if no force is over 0.15 eV/Å. A learned potential proposes how the ions follow a strain or a field, and directions in which it slides are pinned. That can leave one cell's modulus a fifth too high. The moduli are Voigt's averages, an upper bound. Neighbours are counted within 1.32 times the cation's usual distance to its three nearest anions, and their means are over the cations. The mean bond length averages each kind of bond's median. The formation energy is from the elements' crystals and molecules, whose runs had their own cutoff and k-meshes, with no correction. The electrons' responses are plain r²SCAN's. The spectrum is of independent electrons on a finer mesh, with the empty bands raised by HSE06's shift. Tauc's line is fitted where α is 30,000 to 200,000 per cm, and no gap is given where it ends well below the cells' lowest transitions. The index is at 633 nm, from ε∞ in a finite field, with that spectrum's dispersion.", "check_against_measurements": {"summary": "Against measurements on dense films and bulk glasses of oxides and oxynitrides, this method's mean error, and its root-mean-square error in a change, were: density 1% low and 5% (45 cases); Young's modulus 18% low and 21% (29 cases); index 1% high and 3% (34 cases); dielectric constant κ 3% low and 37% (76 cases); Tauc gap 13% low and 23% (31 cases, and 1 with no value). Over amorphous materials of all sorts, they were 1% high and 2% for 50 bond lengths, and 1% high and 13% for 53 coordination numbers. No formation energy or thermal conductivity was compared.", "properties": {"density": {"bar": "met", "least_change_taken_as_resolved": "12%"}, "Young's modulus": {"bar": "missed, with an error in a change of 21% (23% among films), against a bar of 11% and 64% for predicting no change", "least_change_taken_as_resolved": "26%"}, "refractive index": {"bar": "missed, with an error in a change of 4.1% among films, against a bar of 3.5% and 19% for predicting no change", "least_change_taken_as_resolved": "7%"}, "dielectric constant κ": {"bar": "missed, with an error in a change of 37% (45% among films), against a bar of 15% and 90% for predicting no change", "least_change_taken_as_resolved": "57%"}, "Tauc gap": {"bar": "missed, with an error in a change of 23%, against a bar of 9% and 39% for predicting no change", "least_change_taken_as_resolved": "26%"}, "mean bond length": {"bar": "missed, with an error in a change of 2.7% among films, against a bar of 2% and 22% for predicting no change", "least_change_taken_as_resolved": "4%"}, "mean coordination number": {"bar": "missed, with an error in a change of 13% (15% among films), against a bar of 10% and 69% for predicting no change", "least_change_taken_as_resolved": "17%"}}}, "known_limit": "In the comparison with measurements, five of nine films with much La or Zr had a calculated κ of 1.6 to 1.8 times the measured one, though two of LaLuO₃ had a third too little. So a rise in κ that comes from adding either may not be real.", "atoms_in_the_cell": {"La": 19, "O": 60, "Y": 21}, "density_g_per_cm3": 5.581, "youngs_modulus_gpa": 83.933, "mean_coordination": 6.05, "mean_bond_length_angstrom": 2.366, "formation_energy_ev_per_atom": -3.699, "static_dielectric_constant": 21.43, "refractive_index": 2.027, "tauc_gap_ev": 4.964, "bulk_modulus_gpa": 90.182, "shear_modulus_gpa": 31.205, "electronic_dielectric_constant": 3.982, "hse06_gap_between_levels_at_gamma_ev": 4.754, "failures": [], "structure_from_the_learned_potential": {"cubic_cell_side_angstrom": 11.763, "positions_angstrom": {"La": [[7.893, 6.209, 11.51], [3.298, 1.362, 1.961], [9.275, 7.767, 8.073], [4.906, 4.167, 0.168], [4.601, 7.291, 5.975], [9.191, 8.117, 4.162], [0.618, 1.35, 4.145], [1.163, 6.995, 8.118], [8.848, 10.075, 0.189], [6.1, 10.981, 2.909], [3.156, 9.907, 8.412], [8.354, 1.962, 5.943], [6.181, 7.575, 2.301], [11.757, 4.366, 2.302], [11.613, 1.334, 0.212], [6.098, 1.72, 8.61], [6.678, 5.302, 8.021], [5.148, 3.81, 4.383], [7.013, 10.149, 6.237]], "O": [[0.971, 9.254, 7.658], [7.242, 8.375, 0.275], [2.253, 0.29, 11.633], [0.789, 2.144, 9.909], [9.233, 9.641, 9.369], [6.852, 7.426, 7.102], [5.84, 5.881, 10.199], [11.163, 0.131, 2.154], [4.4, 0.09, 9.004], [11.595, 4.453, 8.492], [9.246, 9.442, 6.194], [2.622, 2.047, 7.757], [7.774, 0.379, 1.44], [7.502, 0.281, 10.366], [1.75, 9.175, 10.544], [9.35, 9.854, 2.626], [1.615, 8.289, 1.542], [4.431, 9.411, 10.635], [1.546, 5.684, 3.159], [6.887, 8.917, 4.174], [11.56, 8.97, 4.287], [7.334, 3.325, 9.649], [10.511, 5.481, 4.093], [7.593, 0.284, 7.481], [10.493, 11.5, 10.857], [8.259, 6.556, 2.456], [4.294, 0.149, 3.94], [1.342, 5.604, 6.24], [5.621, 2.1, 6.368], [7.397, 4.157, 0.965], [10.463, 0.443, 5.113], [10.836, 6.981, 6.496], [2.864, 3.464, 11.188], [3.043, 2.537, 4.804], [3.626, 7.687, 8.191], [1.191, 2.429, 2.076], [4.271, 9.077, 2.612], [1.916, 10.949, 2.544], [10.901, 9.0, 0.305], [9.802, 2.006, 7.989], [2.643, 7.913, 4.708], [11.311, 11.456, 8.106], [11.63, 5.304, 0.19], [7.522, 0.118, 4.578], [4.4, 10.156, 6.251], [0.333, 2.951, 5.933], [11.241, 7.629, 9.552], [4.692, 3.159, 2.194], [4.927, 6.189, 3.815], [2.108, 6.241, 10.235], [4.381, 6.524, 0.814], [1.68, 11.502, 5.58], [7.398, 3.585, 4.479], [4.71, 11.37, 1.089], [8.732, 4.345, 7.059], [4.501, 5.002, 6.547], [8.629, 5.913, 9.437], [9.754, 2.684, 11.159], [5.186, 1.856, 10.958], [9.914, 2.66, 2.917]], "Y": [[0.233, 1.758, 7.838], [8.554, 4.401, 2.96], [1.032, 4.337, 10.395], [2.484, 3.823, 6.432], [2.91, 9.98, 0.639], [3.822, 0.828, 6.021], [0.634, 6.95, 4.707], [5.524, 11.294, 10.907], [9.229, 0.071, 8.976], [4.129, 7.246, 10.402], [9.271, 0.39, 3.126], [0.558, 7.412, 11.545], [2.956, 10.066, 4.253], [11.565, 9.851, 9.736], [3.124, 7.005, 2.6], [9.502, 3.794, 9.229], [2.965, 1.605, 10.061], [7.757, 2.136, 11.726], [11.394, 10.364, 6.153], [10.781, 4.764, 6.296], [11.705, 9.804, 2.243]]}}, "structure_relaxed_by_dft": {"cubic_cell_side_angstrom": 11.76, "positions_angstrom": {"La": [[7.843, 6.251, 11.495], [3.324, 1.359, 1.968], [9.274, 7.759, 8.07], [4.913, 4.166, 0.159], [4.615, 7.312, 5.963], [9.188, 8.106, 4.175], [0.621, 1.335, 4.141], [1.162, 6.982, 8.127], [8.848, 10.102, 0.193], [6.115, 10.96, 2.918], [3.146, 9.901, 8.41], [8.331, 1.954, 5.935], [6.169, 7.582, 2.312], [0.026, 4.353, 2.335], [11.625, 1.328, 0.213], [6.095, 1.699, 8.601], [6.665, 5.291, 8.013], [5.162, 3.816, 4.383], [7.015, 10.135, 6.27]], "O": [[0.949, 9.249, 7.653], [7.204, 8.431, 0.28], [2.252, 0.268, 11.61], [0.794, 2.125, 9.893], [9.235, 9.658, 9.343], [6.857, 7.443, 7.116], [5.81, 5.873, 10.18], [11.158, 0.126, 2.155], [4.407, 0.084, 9.003], [11.611, 4.436, 8.475], [9.245, 9.439, 6.196], [2.635, 2.056, 7.744], [7.776, 0.383, 1.445], [7.511, 0.27, 10.376], [1.742, 9.132, 10.549], [9.335, 9.857, 2.635], [1.599, 8.271, 1.554], [4.406, 9.418, 10.617], [1.565, 5.676, 3.196], [6.855, 8.901, 4.198], [11.56, 8.981, 4.286], [7.332, 3.312, 9.627], [10.509, 5.505, 4.074], [7.6, 0.271, 7.497], [10.51, 11.482, 10.866], [8.249, 6.572, 2.478], [4.296, 0.141, 3.941], [1.343, 5.609, 6.245], [5.637, 2.115, 6.361], [7.41, 4.181, 0.933], [10.452, 0.451, 5.124], [10.835, 6.986, 6.481], [2.884, 3.473, 11.137], [3.051, 2.527, 4.793], [3.618, 7.685, 8.192], [1.2, 2.411, 2.052], [4.255, 9.064, 2.618], [1.91, 10.95, 2.547], [10.886, 8.982, 0.308], [9.804, 2.028, 7.959], [2.648, 7.922, 4.714], [11.329, 11.474, 8.121], [11.635, 5.269, 0.215], [7.518, 0.115, 4.581], [4.397, 10.155, 6.26], [0.344, 2.971, 5.895], [11.225, 7.602, 9.565], [4.699, 3.177, 2.195], [4.929, 6.188, 3.821], [2.09, 6.223, 10.239], [4.372, 6.524, 0.808], [1.679, 11.51, 5.595], [7.42, 3.596, 4.456], [4.704, 11.341, 1.097], [8.74, 4.391, 7.07], [4.511, 5.005, 6.543], [8.62, 5.917, 9.451], [9.742, 2.63, 11.105], [5.197, 1.845, 10.994], [9.922, 2.671, 2.916]], "Y": [[0.237, 1.778, 7.811], [8.559, 4.415, 2.929], [1.025, 4.318, 10.398], [2.493, 3.83, 6.416], [2.9, 9.976, 0.644], [3.832, 0.829, 6.019], [0.647, 6.965, 4.715], [5.528, 11.276, 10.92], [9.254, 0.11, 8.991], [4.103, 7.251, 10.4], [9.273, 0.396, 3.13], [0.54, 7.388, 11.55], [2.946, 10.067, 4.258], [11.554, 9.832, 9.738], [3.125, 6.998, 2.605], [9.497, 3.811, 9.222], [2.962, 1.599, 10.052], [7.744, 2.132, 11.714], [11.381, 10.365, 6.163], [10.781, 4.769, 6.279], [11.691, 9.792, 2.24]]}}, "run_times": ["melt and quench on the learned potential PET-MAD-S 1.6 (with VASP's single points, to correct its pressure), 5 runs (100 atoms): 6,234 to 11,310 s each on 4 vCPUs (AMD EPYC).", "r²SCAN+rVV10 relaxation in VASP, 5 runs (100 atoms): 369 to 3,017 s each on 16 vCPUs (AMD EPYC, Intel Xeon).", "r²SCAN response to a field in VASP, 3 runs (100 atoms): 2,576 to 6,967 s each on 16 vCPUs (AMD EPYC, Intel Xeon).", "r²SCAN+rVV10 force constants in VASP, 3 runs (100 atoms): 806 to 1,224 s each on 16 vCPUs (AMD EPYC).", "r²SCAN+rVV10 elastic constants in VASP, 5 runs (100 atoms): 1,011 to 5,429 s each on 16 vCPUs (AMD EPYC, Intel Xeon).", "HSE06 levels in VASP, 3 runs (100 atoms): 414 to 664 s each on 16 vCPUs (AMD EPYC, Intel Xeon).", "r²SCAN optical spectrum in VASP, 3 runs (100 atoms): 1,437 to 1,788 s each on 16 vCPUs (AMD EPYC, Intel Xeon).", "melt and quench on the learned potential PET-MAD-S 1.6 (with VASP's single points, to correct its pressure), with no result as it passed its time limit: 39,604 s on 4 vCPUs (AMD EPYC)."]}